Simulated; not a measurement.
{"formula": "SmDyEr2N4", "space_group": "P2/m", "property": "effective masses", "method": {"name": "r²SCAN without spin–orbit coupling or phonons, as the bare bands' conductivity masses, averaged over each edge's carriers at 300 K", "program": "Our DFT code and BoltzTraP2 26.3.1"}, "notes": ["A carrier's mass is the harmonic mean over directions.", "The distance to the next band is the least at one k-point, among the states within 0.1 eV of the edge.", "Real 4f levels, which are left out, can lie within the gap, and then take the place of a band edge.", "Coordinates of k are in the reciprocal axes of the conventional cell.", "The remaining notes are on the crystal's structure and ground state.", "Sm, Dy and Er are calculated as trivalent, with their 4f electrons held in the core, so those moments and levels are left out. Their PAW files are pslibrary's, regenerated with an added f projector that was set by agreement with VASP.", "Sm's empty 4f level may really lie below the conduction band, and narrow the gap."], "caution": "Some of these results are doubtful; see the notes after them.", "values": {"electron_mass_mₑ": 0.19, "electron_masses_by_direction_mₑ": {"at 4° from [10−1]": 0.18, "across that direction": 0.19}, "electron_density_of_states_mass_mₑ": 0.45, "effective_density_of_conduction_states_at_300_K_per_cm3": 7.5e+18, "conduction_bottom_at": "zone-boundary point k = (0.5, 0.5, −0.5)", "distance_to_the_next_conduction_band_eV": 0.02, "hole_mass_mₑ": 0.48, "hole_masses_by_direction_mₑ": {"along b": 0.46, "at 3° from [101]": 0.48, "at 3° from [10−1]": 0.52}, "hole_density_of_states_mass_mₑ": 0.97, "effective_density_of_valence_states_at_300_K_per_cm3": 2.4e+19, "valence_top_at": "Γ", "distance_to_the_next_valence_band_eV": 0.0}, "structure": {"cell": {"a": 5.996, "b": 3.461, "c": 5.998, "beta": 109.46}, "sites": [["Sm", "1a", 0, 0, 0], ["Dy", "1e", 0.5, 0.5, 0], ["Er", "1f", 0, 0.5, 0.5], ["Er", "1g", 0.5, 0, 0.5], ["N", "2m", 0.2514, 0, 0.7447], ["N", "2n", 0.2559, 0.5, 0.2578]], "relaxed_in": "r²SCAN", "starting_structure": "a calculated one from the Alexandria database"}, "ground_state": {"method": "r²SCAN", "program": "our DFT code", "energy_above_hull_meV_per_atom": 17, "magnetic_order_without_4f_moments": "none"}, "notes_on_the_results": {"notes": ["The conduction band comes within 0.02 eV of its bottom at Γ too.", "The gap of these bands, 0.32 eV, is well under HSE06's, 0.80, so a light band's mass is probably too light.", "The remaining notes are on the crystal's structure and ground state.", "In r²SCAN, a gap as narrow as this crystal's is often half the real one, or less."], "on_the_method": {"known_error": "These bands' gap is far from HSE06's, which our tests don't cover, and a light band's mass can then be off by a factor of two or more."}}, "run_times": {"this_property": ["Our DFT code, r²SCAN single point with band energies (8 atoms, 210 k-points, bands at 126 k-points): 17 s on 4 vCPUs (Intel Xeon).", "Our DFT code, r²SCAN single point with band energies, 4 runs (8 atoms, 210 k-points): from 9 s (bands at 320 k-points) to 12 s (bands at 279 k-points) on 16 vCPUs, summing to 41 s.", "BoltzTraP2, band interpolation and Boltzmann transport (8 atoms, 7 bands, 638 irreducible k-points): 11 s on 4 vCPUs (AMD EPYC).", "Together these used 13 vCPU-minutes."]}}